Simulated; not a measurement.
{"formula": "Sc2PdGe3", "space_group": "Cm", "property": "relaxed structure and formation energy", "method": {"name": "r²SCAN", "program": "dft", "known_error": "On alloys and other crystals with few anions or none in our tests, it missed measured formation enthalpies by 0.05 eV per atom and volumes by 1.5% on average. Its competing phases and elements may have used any of our builds. Put on one zero, their energies agreed within 0.13 meV per atom in nine of ten, but about one magnetic run in fifty ended in another state."}, "notes": ["A learned potential took the relaxation's first steps, and DFT finished it. No distortion of lower symmetry was looked for, except any that an order of spins or orbitals brings, so the crystal may be unstable against one.", "The hull is built from a list of measured and predicted phases of these elements, in the same method. Most of those were relaxed by a learned potential and then loosely by DFT, which in a few left the potential's cell as it was.", "In our tests the cohesive energies of 22 transition metals missed by 0.4 eV per atom on average, and a compound carries its elements' errors in proportion.", "The states at the Fermi level are averaged over about 0.1 eV.", "A label such as Sc1 counts that element's sites, in the structure's order.", "The formation energy is relative to hcp Sc (ferromagnetic in r²SCAN, unlike the real metal; the moments lower that metal by about 40 meV per Sc atom), fcc Pd (ferromagnetic in r²SCAN, unlike the real metal; the moments lower that metal by about 10 meV per Pd atom) and diamond Ge.", "Our list of phases has no other structure of this formula, so none was compared."], "structure": {"cell": {"a": 10.334, "b": 4.043, "c": 6.549, "beta": 128.39}, "sites": [["Sc", "2a", 0, 0, 0], ["Sc", "2a", 0.1456, 0, 0.6537], ["Pd", "2a", 0.4076, 0, 0.2327], ["Ge", "2a", 0.4288, 0, 0.639], ["Ge", "2a", 0.7003, 0, 0.4165], ["Ge", "2a", 0.7365, 0, 0.0435]], "relaxed_in": "r²SCAN", "before_relaxation": {"source": "a calculated one from the Alexandria database", "space_group": "Cm", "cell": {"a": 10.338, "b": 4.114, "c": 6.562, "beta": 128.66}, "sites": [["Sc", "2a", 0, 0, 0], ["Sc", "2a", 0.1353, 0, 0.6434], ["Pd", "2a", 0.3993, 0, 0.2239], ["Ge", "2a", 0.4174, 0, 0.6293], ["Ge", "2a", 0.6962, 0, 0.4159], ["Ge", "2a", 0.7313, 0, 0.0348]]}}, "values": {"formation_energy_eV_per_atom": -0.682, "energy_above_hull_meV_per_atom": 114, "cohesive_energy_eV_per_atom": 4.65, "band_gap_eV": 0.0, "states_at_fermi_level_per_eV_per_atom": 0.54, "unenhanced_sommerfeld_coefficient_mJ_per_K2_per_mol_of_atoms": 1.28, "density_g_per_cm3": 6.41, "volume_Å3_per_atom": 17.87, "magnetic_order": "none", "dimensions_of_bonding": 3, "is_polar": true, "nearest_neighbours_Å": {"Pd–Ge": 2.46, "Sc–Ge": 2.81}, "neighbours": {"Sc1": "8 Ge at 2.84 to 3.08 Å, 2 Pd at 3.02 Å and 4 Sc (1 at 3.41, 2 at 3.51 and 1 at 3.55 Å) [1 more Pd at 3.48 Å]", "Sc2": "7 Ge at 2.81 to 2.99 Å, 3 Pd (1 at 2.99 and 2 at 3.05 Å) and 4 Sc (1 at 3.41, 2 at 3.51 and 1 at 3.55 Å)", "Pd": "4 Ge (3 at 2.46 and 1 at 2.53 Å) and 5 Sc (1 at 2.99, 2 at 3.02 and 2 at 3.05 Å)", "Ge1": "1 Pd at 2.53 Å, 3 Ge (1 at 2.58 and 2 at 2.74 Å) and 5 Sc (2 at 2.84, 2 at 2.97 and 1 at 2.99 Å)", "Ge2": "1 Pd at 2.46 Å, 3 Ge (1 at 2.69 and 2 at 2.74 Å) and 5 Sc (2 at 2.81, 2 at 2.97 and 1 at 3.08 Å)", "Ge3": "2 Pd at 2.46 Å, 2 Ge at 2.58 and 2.69 Å and 5 Sc (1 at 2.91, 2 at 2.92 and 2 at 3.05 Å)"}, "lowest_mixture_of_other_formulas": [{"formula": "Sc5Pd4Ge6", "space_group": "Immm", "share_of_atoms": 0.625, "formation_energy_eV_per_atom": -0.916, "structure_is_by_analogy": true}, {"formula": "ScGe", "space_group": "Cmcm", "share_of_atoms": 0.25, "formation_energy_eV_per_atom": -0.895, "structure_is_from": "the Materials Project"}, {"formula": "Ge", "share_of_atoms": 0.125}], "energy_above_that_mixture_meV_per_atom": 114}, "notes_on_the_results": {"notes": ["No lower state came from starting with parallel or opposed spins."]}, "run_times": {"relaxation_and_ground_state": ["The learned potential PET-MAD, first guess at the structure, which DFT may not use (6 atoms): 13 s on 4 vCPUs (AMD EPYC).", "r²SCAN single point, 8 runs (6 atoms): from 16 s (288 k-points, light settings) to 51 s (864 k-points) on 4 vCPUs (Intel Xeon), summing to 4.5 min.", "r²SCAN single point, 4 runs (12 atoms, spin-polarised, light settings): from 18 s (144 k-points) to 26 s (180 k-points) on 16 vCPUs, summing to 83 s.", "r²SCAN relaxation, 2 runs (6 atoms): 23 s (864 k-points, 4 steps) and 27 s (360 k-points, 7 steps) on 16 vCPUs (Intel Xeon).", "r²SCAN single point with band energies (6 atoms, 400 k-points, bands at 514 k-points): 10 s on 16 vCPUs (AMD EPYC).", "Together these used 57 vCPU-minutes."]}}